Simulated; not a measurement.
{"formula": "SrMg3Au3", "space_group": "P6_3/m", "property": "optical response and colour of a metal", "method": {"name": "r²SCAN", "program": "dft", "known_error": "In our tests on 21 metals, its reflectance near 633 nm missed the measured one by 4 percentage points in the median, but by 19 to 28 in copper, TiN and AuAl₂, and in an earlier test by 38 in VN."}, "notes": ["The spectrum is that of independent particles, without local fields or spin–orbit coupling. The free electrons' damping isn't calculated, but taken as 0.1 eV. The transitions between bands are smeared by 0.1 eV, and their lifetimes, which would smooth peaks and dips, are left out.", "A reflectance is a flat surface's at normal incidence, and the colour is that of its mirror reflection in daylight. They and ε are means over polarisations. The film is free-standing and has that mean ε, and the sunlight is AM1.5G. The sphere is far smaller than the wavelength, and a value for a range is a mean over photon energy.", "r²SCAN puts the filled d bands of Au too high, so any transitions from them begin too low, in a true metal by some tenths of an eV.", "The lowest plasmon is taken as the first energy at which ε₁ rises through zero with an ε₂ under 2, or under 5 if that zero is sharp. The strongest peak of energy loss can lie far higher. Over 8 eV ε₁ often grazes zero, so the plasmon can be many eV wide, and another zero could have counted. Its energy hasn't been tested against measurement."], "structure": {"cell": {"a": 9.087, "c": 4.519}, "sites": [["Sr", "2c", "1/3", "2/3", 0.25], ["Mg", "6h", 0.2796, 0.0396, 0.25], ["Au", "6h", 0.4312, 0.3836, 0.25]], "relaxed_in": "r²SCAN", "starting_structure": "a calculated one from the Alexandria database"}, "values": {"unscreened_plasma_energy_of_free_electrons_eV": 4.1, "least_unscreened_plasma_energy_over_polarisations_eV": 2.91, "polarisation_of_plasmon_and_onset": "along c", "lowest_plasmon_eV": 8.68, "interband_onset_eV": null, "reflectance_percent": {"450 nm": 66, "550 nm": 76, "633 nm": 75, "650 nm": 74}, "permittivity_at_633_nm": {"ε1": -17, "ε2": 17}, "interband_ε2": {"0.5 eV": 88, "0.75 eV": 64, "1 eV": 39, "1.25 eV": 39, "1.5 eV": 30, "2 eV": 15, "3 eV": 5.5, "5 eV": 2.9}, "plasmonic_quality_−ε1/ε2_at_633_nm": 1.0, "colour_CIELAB": {"L*": 89, "a*": -2, "b*": 7, "C*": 7}, "sunlight_absorbed_by_an_opaque_piece_percent": 28, "daylight_through_a_10_nm_film_percent": 31, "width_of_hyperbolic_range_eV": 0.0, "absorption_of_a_small_sphere_in_water_um2_per_um3": {"400 to 700 nm": 23, "700 to 1350 nm": 3.7}, "mean_interband_ε2_from_800_to_2500_nm": 49}, "ground_state": {"method": "r²SCAN", "program": "dft", "energy_above_hull_meV_per_atom": 80, "magnetic_order": "none"}, "notes_on_the_results": {"notes": ["The free electrons' plasma energy is 4.10 eV (2.9 across c and 5.8 along c). The plasmon is given for light polarised along c, where the crystal conducts best. With the transitions between bands, the lowest plasmon lies at 8.68 eV, where that polarisation's ε₁ rises through zero and ε₂, with the free electrons' part, is 1.2.", "For light polarised along c, the ε₂ of the transitions between bands is already over 1 at 0.3 eV, the lowest energy that is looked at, so no onset is given. A clear window, in which it stays under 1 just above the plasmon, is looked for only where the plasmon lies under 5 eV.", "At 633 nm, by axis, ε is −15 + 19i across c and −22 + 12i along c. Depending on the polarisation, it reflects 71% across c and 83% along c, a contrast of 12 points.", "Between 0.5 and 5 eV, a small sphere of it in water absorbs with its most prominent peak at 3.80 eV, where its cross-section for each volume is 133 μm² per μm³ and ε is −3.8 + 2.7i for the polarisation that absorbs most. The sphere's plasmon needs ε₁ near −3.5 and a small ε₂.", "From 0.3 eV, the lowest energy that is looked at, to 0.56 eV, ε₁ is negative for one polarisation and positive for another. But to count as hyperbolic it has to be larger in size than ε₂ in both, and no such range is 0.05 eV wide. Within that stretch it comes nearest at 0.34 eV, where ε is 12 + 126i across c and −240 + 181i along c."]}, "run_times": {"this_property": ["r²SCAN single point with independent-particle optics (14 atoms, 250 k-points, 200 bands, k·p interpolation between the k-points): 3.4 min on 4 vCPUs (Intel Xeon)."]}}